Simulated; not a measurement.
{"formula": "TaTe2", "space_group": "Pnma", "property": "band gap", "method": {"name": "HSE06, without phonons or spin–orbit coupling, but for the values that name the coupling", "program": "dft", "known_error": "In our tests HSE06 closed several narrow gaps, of up to 0.3 eV, and an optical one of 0.75 eV. A zero can also be false where the real crystal has a lower symmetry."}, "notes": ["The calculation keeps the crystal's symmetry, so it could miss a gap that needs orbitals or charges to order, or atoms to pair."], "values": {"band_gap_eV": 0.0, "band_gap_with_spin_orbit_eV": 0.0}, "measured": ["Measured on TaTe2 (C2/m): band gap 0 eV (metallic, no gap)."], "structure": {"cell": {"a": 6.677, "b": 3.559, "c": 13.511}, "sites": [["Ta", "4c", 0.1854, 0.25, 0.0044], ["Te", "4c", 0.0708, 0.25, 0.3948], ["Te", "4c", 0.4213, 0.25, 0.6534]], "relaxed_in": "r²SCAN+rVV10", "starting_structure": "a calculated one from the Open Quantum Materials Database"}, "ground_state": {"method": "r²SCAN+rVV10", "program": "dft", "energy_above_hull_meV_per_atom": 22, "band_gap_eV": 0.0, "band_gap_with_spin_orbit_eV": 0.0, "magnetic_order": "none"}, "notes_on_the_results": {"notes": ["When HSE06 is made self-consistent with spin–orbit coupling, there is still no gap.", "The remaining notes are on the crystal's structure and ground state.", "The crystal's relaxation began in space group Pmn2_1 with 12 atoms in the primitive cell, and ended within 0.03 Å of the higher symmetry of space group Pnma.", "The crystal lies 22 meV per atom above another structure of this formula, one from the Materials Project in space group C2/m."]}, "run_times": {"this_property": ["HSE06 single point with band energies (12 atoms, 40 k-points, bands at 6 k-points): 37 s on 16 vCPUs (AMD EPYC).", "HSE06 single point (12 atoms, 40 k-points): 32 s on 16 vCPUs (AMD EPYC).", "r²SCAN+SOC single point with band energies (12 atoms, 80 k-points, with a search for the band edges over many further k-points): 40 s on 16 vCPUs (AMD EPYC).", "HSE06+SOC single point with band energies (12 atoms, 40 k-points, bands at 5 k-points): 4.6 min on 32 vCPUs (AMD EPYC).", "r²SCAN single point (12 atoms, 30 k-points): 15 s on 4 vCPUs (AMD EPYC).", "r²SCAN single point (12 atoms, 288 k-points): 16 s on 16 vCPUs (AMD EPYC).", "r²SCAN single point with band energies (12 atoms, 144 k-points, bands at 130 k-points): 26 s on 16 vCPUs (AMD EPYC).", "Together these used 3.1 vCPU-hours."]}}